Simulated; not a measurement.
{"formula": "SrScOsO6", "space_group": "P312", "property": "relaxed structure and formation energy", "method": {"name": "r²SCAN", "program": "dft", "known_error": "On oxides and halides in our tests, it missed measured formation enthalpies by 0.07 eV per atom and volumes by 1% on average. Its competing phases and elements may have used any of our builds. Put on one zero, their energies agreed within 0.13 meV per atom in nine of ten, but about one magnetic run in fifty ended in another state."}, "notes": ["A learned potential took the relaxation's first steps, and DFT finished it. No distortion of lower symmetry was looked for, except any that an order of spins or orbitals brings, so the crystal may be unstable against one.", "The values with spin–orbit coupling rest on a further run, with no atom moved and the spins started along c. All the others leave it out.", "The hull is built from a list of measured and predicted phases of these elements, in the same method. Most of those were relaxed by a learned potential and then loosely by DFT, which in a few left the potential's cell as it was.", "In our tests the cohesive energies of 22 transition metals missed by 0.4 eV per atom on average, and a compound carries its elements' errors in proportion.", "The formation energy is relative to fcc Sr (ferromagnetic in r²SCAN, unlike the real metal; the moments lower that metal by about 8 meV per Sr atom), hcp Sc (ferromagnetic in r²SCAN, unlike the real metal; the moments lower that metal by about 40 meV per Sc atom), hcp Os and O₂ molecules.", "Our list of phases has no other structure of this formula, so none was compared.", "The magnetic orders were compared without spin–orbit coupling, which is strong on Os, and can change which is lowest.", "r²SCAN can choose the wrong magnetic order, or give one to a crystal that really has none."], "caution": "Some of these results are doubtful; see the notes after them.", "structure": {"cell": {"a": 5.299, "c": 5.277}, "sites": [["Sr", "1a", 0, 0, 0], ["Sc", "1d", "1/3", "2/3", 0.5], ["Os", "1f", "2/3", "1/3", 0.5], ["O", "6l", 0.388, 0.029, 0.7028]], "relaxed_in": "r²SCAN", "before_relaxation": {"source": "a calculated one from the Alexandria database", "space_group": "P312", "cell": {"a": 5.349, "c": 5.344}, "sites": [["Sr", "1a", 0, 0, 0], ["Sc", "1d", "1/3", "2/3", 0.5], ["Os", "1f", "2/3", "1/3", 0.5], ["O", "6l", 0.3858, 0.0277, 0.7023]]}}, "values": {"formation_energy_eV_per_atom": -2.334, "energy_above_hull_meV_per_atom": 47, "cohesive_energy_eV_per_atom": 5.78, "band_gap_eV": 0.08, "gap_is_direct": false, "least_direct_gap_eV": 0.18, "density_g_per_cm3": 5.42, "volume_Å3_per_atom": 14.26, "magnetic_order": "ferromagnetic", "kind_of_order_is_decided_in_this_method": false, "net_moment_μB_per_formula_unit": 1.0, "formation_energy_with_spin_orbit_eV_per_atom": -2.339, "band_gap_with_spin_orbit_eV": 0.0, "dimensions_of_bonding": 3, "is_polar": false, "nearest_neighbours_Å": {"Os–O": 1.88, "Sc–O": 2.09, "Sr–O": 2.53}, "neighbours": {"Sr": "6 O at 2.53 Å [SrO₆ octahedron, angles 86 to 99°]", "Sc": "6 O at 2.09 Å [ScO₆ octahedron, angles 74 to 96°]", "Os": "6 O at 1.88 Å [OsO₆ octahedron, angles 84 to 94°]", "O": "1 Os at 1.88 Å, 1 Sc at 2.09 Å (Os–O–Sc 101°) and 1 Sr at 2.53 Å"}, "shortest_distances_of_other_pairs_Å": {"Sc–Os": 3.06}, "lowest_mixture_of_other_formulas": [{"formula": "Sr2ScOsO6", "space_group": "I4/m", "share_of_atoms": 0.37, "formation_energy_eV_per_atom": -2.791, "structure_is_from": "our own calculations"}, {"formula": "SrOsO5", "space_group": "Pbcm", "share_of_atoms": 0.259, "formation_energy_eV_per_atom": -1.712, "structure_is_from": "our own calculations"}, {"formula": "OsO4", "space_group": "C2/c", "share_of_atoms": 0.185, "formation_energy_eV_per_atom": -1.023, "structure_is_from": "the Materials Project"}, {"formula": "Sc2O3", "space_group": "Ia-3", "share_of_atoms": 0.185, "formation_energy_eV_per_atom": -3.857, "structure_is_from": "the Materials Project"}], "energy_above_that_mixture_meV_per_atom": 47}, "notes_on_the_results": {"notes": ["Through its 6 O, Sr shares corners with 6 Sc and 6 Os. Through its 6 O, Sc shares edges with 3 Os, and corners with 6 Sr. Through its 6 O, Os shares edges with 3 Sc, and corners with 6 Sr.", "The magnetic order is undecided, since the lowest states are too close to rank with confidence.", "A distortion to a lower symmetry strains the crystal by up to 0.9% and shifts atoms by up to 0.03 Å, which is averaged out in the structure that is given. Before that averaging, Os has 6 O (2 at 1.85, 2 at 1.89 and 2 at 1.91 Å).", "The band gap is indirect, from a point near k = (0.34, −0.15, 0.33) to a point near k = (0.34, 0, 0). Both edges of the gap belong to the majority spin. The least direct gap within one spin lies at a point near k = (0.33, −0.01, 0.02). Here k is in the reciprocal axes of the conventional cell.", "With spin–orbit coupling any gap is at most 0.02 eV.", "Without a U, the gap in r²SCAN of a compound with moments on an open d shell can be several times too narrow."]}, "run_times": {"relaxation_and_ground_state": ["The learned potential PET-MAD, first guess at the structure, which DFT may not use (9 atoms): 12 s on 4 vCPUs (AMD EPYC).", "r²SCAN single point, 12 runs: from 8 s (9 atoms, 150 k-points, light settings) to 31 s (18 atoms, 75 k-points, spin-polarised, light settings) on 4 vCPUs (Intel Xeon), summing to 4.3 min.", "r²SCAN single point, 13 runs (spin-polarised): from 12 s (18 atoms, 80 k-points, light settings) to 88 s (36 atoms, 75 k-points) on 16 vCPUs (Intel Xeon), summing to 8.6 min.", "r²SCAN relaxation, 6 runs (spin-polarised): from 23 s (9 atoms, 7×7×7 k-mesh, 5 steps) to 2.0 min (36 atoms, 80 k-points, 10 steps) on 16 vCPUs, summing to 5.7 min.", "r²SCAN single point with band energies, 4 runs (9 atoms, 672 k-points, spin-polarised): from 25 s (bands at 74 k-points) to 70 s (bands at 500 k-points) on 16 vCPUs (Intel Xeon), summing to 2.6 min.", "r²SCAN single point with band energies (9 atoms, 200 k-points, bands at 19 k-points, spin-polarised): 48 s on 4 vCPUs (Intel Xeon).", "r²SCAN+SOC single point with band energies (9 atoms, 200 k-points, bands at 19 k-points): 47 s on 16 vCPUs (Intel Xeon).", "Together these used 5.1 vCPU-hours."]}}